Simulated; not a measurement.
{"formula": "CsCoRuF6", "space_group": "P-1", "property": "magnetic ground state among collinear orders", "method": {"name": "r²SCAN+U (U = 2.3 eV on Co)", "program": "dft", "known_error": "On oxides and halides with a U in our tests, it told rightly whether a magnet has a net moment or is an antiferromagnet in 158 of 184, missed measured ordered moments by 0.3 μB on average, and gave an order to 10 of 11 that really have none. Its competing phases and elements may have used any of our builds. Put on one zero, their energies agreed within 0.13 meV per atom in nine of ten, but about one magnetic run in fifty ended in another state."}, "notes": ["The moments are spins alone, and a site's is that within a sphere whose radius is about 0.4 of its atom's shortest bond. That holds only a third to three quarters of a 4d or 5d ion's spin.", "A label such as Co1 counts that element's sites, in the structure's order.", "The crystal's structure is within 0.1 Å of space group C2/m.", "With a U, an order of the d orbitals can distort a crystal far more than it really does."], "caution": "Some of these results are doubtful; see the notes after them.", "structure": {"cell": {"a": 7.388, "b": 7.417, "c": 7.42, "alpha": 60.23, "beta": 60.54, "gamma": 60.37}, "sites": [["Cs", "2i", 0.3796, 0.3702, 0.3677], ["Co", "1a", 0, 0, 0], ["Co", "1d", 0.5, 0, 0], ["Ru", "1b", 0, 0, 0.5], ["Ru", "1c", 0, 0.5, 0], ["F", "2i", 0.0625, 0.6715, 0.0851], ["F", "2i", 0.0656, 0.0827, 0.6713], ["F", "2i", 0.0905, 0.671, 0.6715], ["F", "2i", 0.3169, 0.93, 0.3271], ["F", "2i", 0.3175, 0.3275, 0.9319], ["F", "2i", 0.3187, 0.9288, 0.9327]], "relaxed_in": "r²SCAN+U (U = 2.3 eV on Co)", "starting_structure": "a calculated one from the Alexandria database"}, "values": {"magnetic_order": "ferrimagnetic", "kind_of_order_is_decided_in_this_method": false, "net_moment_μB_per_formula_unit": 2.0, "magnetisation_T": 0.16, "site_moments_μB": {"Co1": 2.62, "Co2": 2.61, "Ru2": -0.62, "Ru1": -0.62, "F6": 0.06}, "list_of_orders": [{"order": "spins opposed in half of the Co1–Co2 pairs at 3.69 Å, half of the Co1–Ru2 pairs at 3.71 Å, all of the Co1–Ru1 pairs at 3.71 Å and all of the Co2–Ru2 pairs at 3.72 Å", "energy_meV_per_magnetic_atom": -6.0}, {"order": "spins opposed in all of the Co1–Co2 pairs at 3.69 Å, none of the Co1–Ru2 pairs at 3.71 Å, half of the Co1–Ru1 pairs at 3.71 Å and all of the Co2–Ru2 pairs at 3.72 Å", "energy_meV_per_magnetic_atom": -5.9}, {"order": "spins opposed in all of the Co1–Co2 pairs at 3.69 Å, none of the Co1–Ru2 pairs at 3.71 Å, none of the Co1–Ru1 pairs at 3.71 Å and all of the Co2–Ru2 pairs at 3.72 Å", "energy_meV_per_magnetic_atom": -5.9}, {"order": "the ground state's order (spins opposed in none of the Co1–Co2 pairs at 3.69 Å, all of the Co1–Ru2 pairs at 3.71 Å, all of the Co1–Ru1 pairs at 3.71 Å and all of the Co2–Ru2 pairs at 3.72 Å)", "energy_meV_per_magnetic_atom": -5.9}, {"order": "parallel spins", "energy_meV_per_magnetic_atom": 0}]}, "ground_state": {"method": "r²SCAN+U", "program": "dft", "energy_above_hull_meV_per_atom": 30}, "notes_on_the_results": {"notes": ["By their coarse meshes of k-points, the list's energies can be several meV off.", "The crystal's relaxation began in space group Imma with 18 atoms in the primitive cell, and didn't keep that symmetry.", "The magnetic order is undecided, since the lowest states are too close to rank with confidence. One of them has a net moment of 1.0 μB per formula unit, and the values are for another. Spins are opposed in all of the Co1–Ru2 pairs at 3.71 Å and in all of the Co1–Ru1 pairs at 3.71 Å.", "This is the lowest state found from 27 collinear starts. The list's distances and energies, per Co or Ru atom, are from rougher runs with fewer k-points, on the structure relaxed from parallel spins. With the two compared states relaxed and with the full k-points, this state lies 6.6 meV per Co or Ru atom below parallel spins. The order that is lowest in the list ends 0.1 meV per Co or Ru atom above this one. The list leaves out further states, from −5.8 up.", "The electrons with a U may settle in several states, and this is the lowest that a search found in this cell. The orbitals with a U have less symmetry than the starting structure, and the atoms were free to follow.", "The crystal has moments on Ru, which has no U, and in our tests on such compounds the gap in r²SCAN+U was typically a third of HSE06's.", "The ground state leaves out spin–orbit coupling, which is strong on Ru, and can change or remove the moments, and with them the order and any gap."]}}